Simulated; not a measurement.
{"formula": "Cr2CoRu", "space_group": "Pmmm", "property": "Bader charges", "method": {"name": "r²SCAN, with Bader's analysis of the density", "program": "our DFT code", "known_error": "In our tests on over 100 crystals, our DFT code's and VASP's mean charges of an element differed by 0.01 e in the median, and by about 0.3 e at most, in perchlorates, where our DFT code's match a calculation with all the electrons."}, "notes": ["A Bader charge is not an oxidation state: in a salt it's usually smaller, and in an alloy it also counts how the atoms share the space.", "Our own script averages the atoms' charges, and gives any maximum of the density on a bond between two like atoms of a non-metal or metalloid to those atoms.", "Electrons between the atoms, as in an electride, count as an atom's unless the density has a maximum there.", "The remaining notes are on the crystal's structure and ground state.", "r²SCAN puts the magnetic metals Cr, Fe and Co too low in energy beside many of their compounds, so one that has been made can seem unstable, most of all where that element is among its competing phases.", "r²SCAN can give a metal moments that are too large, or that the real one lacks, and can choose the wrong order.", "r²SCAN's large moments on Cr made several metals' volumes over 5% too large in our tests."], "caution": "The crystal's structure or ground state is in some doubt; see the notes after the results.", "values": {"mean_charges_e": {"Cr": 0.48, "Co": -0.15, "Ru": -0.81}, "mean_basin_volumes_Å3": {"Cr": 11.2, "Co": 12.0, "Ru": 16.9}}, "structure": {"cell": {"a": 2.965, "b": 4.102, "c": 4.209}, "sites": [["Cr", "1a", 0, 0, 0], ["Cr", "1f", 0.5, 0.5, 0], ["Co", "1d", 0.5, 0, 0.5], ["Ru", "1g", 0, 0.5, 0.5]], "relaxed_in": "r²SCAN", "starting_structure": "a calculated one from the Alexandria database"}, "ground_state": {"method": "r²SCAN", "program": "our DFT code", "energy_above_hull_meV_per_atom": 159, "magnetic_order": "ferrimagnetic", "kind_of_order_is_decided_in_this_method": false}, "notes_on_the_results": {"notes": ["The remaining notes are on the crystal's structure and ground state.", "The crystal's relaxation moved far from the starting structure.", "The crystal's relaxation began in space group P4/mmm with 4 atoms in the primitive cell, and didn't keep that symmetry.", "The magnetic order is undecided, since the runs disagree on how the lowest states rank.", "The ground state leaves out spin–orbit coupling, which is strong on Ru, and can change or remove the moments, and with them the order and any gap."]}, "run_times": {"this_property": ["Our DFT code, r²SCAN single point with Bader charges (4 atoms, 3,872 k-points, spin-polarised): 55 s on 16 vCPUs (Intel Xeon)."]}}